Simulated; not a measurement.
{"formula": "RbPrS2", "space_group": "R-3m", "property": "Bader charges", "method": {"name": "r²SCAN+rVV10, with Bader's analysis of the density", "program": "our DFT code", "known_error": "In our tests on ten compounds of lanthanides with 4f in the core, our DFT code's charge on the lanthanide was 0.03 to 0.08 e higher than VASP's, and no other element's differed by more."}, "notes": ["A Bader charge is not an oxidation state: in a salt it's usually smaller, and in an alloy it also counts how the atoms share the space.", "Our own script averages the atoms' charges, and gives any maximum of the density on a bond between two like atoms of a non-metal or metalloid to those atoms.", "The remaining notes are on the crystal's structure and ground state.", "Pr is calculated as trivalent, with its 4f electrons held in the core, so their moment and levels are left out. Its PAW file is pslibrary's, regenerated with an added f projector that was set by agreement with VASP.", "The gap in r²SCAN+rVV10 is usually too narrow, but the 4f levels that are left out, above all Pr's and Tb's, can really lie inside a wide gap, and make the real one narrower still."], "values": {"mean_charges_e": {"Rb": 0.8, "Pr": 1.97, "S": -1.39}, "mean_basin_volumes_Å3": {"Rb": 28.0, "Pr": 20.1, "S": 35.0}}, "structure": {"cell": {"a": 4.229, "c": 22.899}, "sites": [["Rb", "3a", 0, 0, 0], ["Pr", "3b", 0, 0, 0.5], ["S", "6c", 0, 0, 0.2339]], "relaxed_in": "r²SCAN+rVV10", "starting_structure": "a measured one from the Crystallography Open Database"}, "ground_state": {"method": "r²SCAN+rVV10", "program": "our DFT code", "energy_above_hull_meV_per_atom": 0, "magnetic_order_without_4f_moments": "none"}, "run_times": {"this_property": ["Our DFT code, r²SCAN+rVV10 single point with Bader charges (4 atoms, 392 k-points): 10 s on 4 vCPUs (AMD EPYC)."]}}